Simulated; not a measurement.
{"formula": "BiZn2IrO8", "space_group": "Cmmm", "property": "band gap", "method": {"name": "HSE06, without phonons or spin–orbit coupling, but for the values that name the coupling", "program": "dft", "known_error": "We have no test on such crystals, and in our tests on nine compounds of Pd, Pt or Ir without moments, none an oxide, fluoride or chloride, HSE06 missed the measured gap by 0.3 eV on average, either way."}, "notes": ["In our tests on eight semiconductors of Ru or Ir, HSE06's gaps were 0.3 eV wider than measured on average, and r²SCAN's were the nearer in six.", "HSE06's band edges were sought on its k-mesh, at points where the ground state's bands lie at or near their edges, and where its own levels pointed to a narrower gap. So a place that symmetry doesn't fix is usually taken from those bands, and is only rough.", "The change that spin–orbit coupling makes to the gap is from HSE06 made self-consistent with it.", "Coordinates of k are in the reciprocal axes of the conventional cell."], "caution": "Some of these results are doubtful; see the notes after them.", "structure": {"cell": {"a": 6.494, "b": 6.622, "c": 6.436}, "sites": [["Bi", "2a", 0, 0, 0], ["Zn", "4l", 0, 0.5, 0.249], ["Ir", "2d", 0, 0, 0.5], ["O", "4g", 0.3123, 0, 0], ["O", "4h", 0.2794, 0, 0.5], ["O", "8n", 0, 0.1942, 0.2752]], "relaxed_in": "r²SCAN", "starting_structure": "a calculated one from the Alexandria database"}, "values": {"band_gap_eV": 0.32, "gap_type": "indirect", "valence_top_at": "near k = (0.44, 0, 0)", "conduction_bottom_at": "near k = (0.8, 0.01, 0.5)", "least_direct_gap_eV": 0.88, "least_direct_gap_at": "near k = (0.5, 0, 0.01)", "band_gap_with_spin_orbit_eV": 0.42, "least_direct_gap_with_spin_orbit_eV": 0.88}, "ground_state": {"method": "r²SCAN", "program": "dft", "energy_above_hull_meV_per_atom": 81, "band_gap_eV": 0.0, "band_gap_with_spin_orbit_eV": 0.0, "magnetic_order": "none"}, "notes_on_the_results": {"notes": ["In so narrow a gap the coupling may have inverted the bands, which this calculation doesn't check.", "The remaining notes are on the crystal's structure and ground state.", "The ground state's bands, in r²SCAN, touch or overlap only slightly, and that functional can close a real gap."]}, "run_times": {"this_property": ["HSE06 single point with band energies, 3 runs (12 atoms, 108 k-points): from 19 s (bands at 7 k-points) to 25 s (bands at 15 k-points) on 16 vCPUs (AMD EPYC), summing to 66 s.", "HSE06 single point (12 atoms, 108 k-points): 16 s on 16 vCPUs (AMD EPYC).", "HSE06+SOC single point with band energies, 3 runs (12 atoms, 108 k-points): from 2.9 min (bands at 14 k-points) to 3.1 min (bands at 15 k-points) on 16 vCPUs (AMD EPYC), summing to 8.9 min.", "Together these used 2.7 vCPU-hours."]}}